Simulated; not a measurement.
{"formula": "Ce4Sb3", "space_group": "I-43d", "property": "phonon-limited electrical resistivity", "method": {"name": "An attempt at harmonic phonons and their coupling to each spin's electrons by linear response in PBEsol, without spin–orbit coupling, and then at the Boltzmann equation with the spins held as they came out, whose result our own script scales to the converged plasma energies", "program": "dft"}, "notes": ["Magnons and disorder of the spins are left out. They add to the resistivity and mix the two spins' currents, the more so the nearer the ordering temperature is, which isn't calculated here. PBEsol treats the f electrons of Ce as ordinary band electrons, which is wrong where they are nearly localised. Spin–orbit coupling, which mixes the spins, is left out too, and may matter with Ce.", "The second relaxation and the linear response have no dispersion forces.", "These numbers are for spins that are held in order, which can itself make directions differ. If the real crystal orders only below 300 K, or not at all, then at 300 K its current isn't polarised, and any disordered moments may scatter more than the phonons do.", "It's in PBEsol since we don't run r²SCAN's linear response on magnets.", "The remaining notes are on the crystal's structure and ground state.", "r²SCAN leaves the 4f electron of trivalent Ce at the Fermi level, which can make an insulator a metal. A partly filled 4f shell has several states in r²SCAN, and a calculation can end in one that is up to 0.1 eV per atom above the lowest.", "r²SCAN+rVV10 can give a metal moments that are too large, or that the real one lacks, and can choose the wrong order."], "caution": "Some of these results are doubtful; see the notes after them.", "structure": {"cell": {"a": 9.579}, "sites": [["Ce", "16c", 0.0721, 0.0721, 0.0721], ["Sb", "12a", 0.375, 0, 0.25]], "relaxed_in": "r²SCAN+rVV10", "starting_structure": "a calculated one from the Materials Project"}, "values": {"resistivity_300K_microohm_cm": null}, "ground_state": {"method": "r²SCAN+rVV10", "program": "dft", "energy_above_hull_meV_per_atom": 0, "magnetic_order": "ferromagnetic", "kind_of_order_is_decided_in_this_method": false}, "notes_on_the_results": {"notes": ["No value is given. It is a semimetal or a poor metal, with a plasma energy of 1.42 eV and 4.94 states per eV per atom in PBEsol for both spins together, whose few or slow carriers depend too much on the functional and the mesh.", "The run's numbers follow all the same. They may be far off.", "The DFT code relaxed the crystal again in PBEsol, starting from the ground state's magnetic order, where its volume is 9.0% smaller. The moments within its atoms' spheres are 40% below the ground state's, and its net moment is 3.76 μB per formula unit, against the ground state's 6.94. Linear response gave its harmonic phonons and their coupling to each spin's electrons, on a mesh that stands for a supercell 16 Å wide.", "With the spins held as they came out, the Boltzmann equation gives a perfect crystal 268 μΩ cm from phonons at 300 K. The mean free path, weighted by the current, is 1.06 nm. That is so short that a real crystal's resistivity would begin to saturate.", "Carriers, in PBEsol: those of the majority spin have a plasma energy of 0.64 eV and 4.21 states per eV per atom, with λ = 0.26 and λ_tr = 0.28. Those of the minority have a plasma energy of 1.27 eV and 0.73 states per eV per atom, with λ = 0.66 and λ_tr = 0.68. λ_tr counts each collision by how much it turns the current.", "By Ziman's formula, each spin's conductivity goes as its plasma energy squared over λ_tr. If only phonons scatter, and no collision flips a spin, the current's spin polarisation is then −24%.", "By Drude's formula, the resistivity is scaled from the plasma energies on the Fermi surface's mesh to the converged ones. On half as many points along each axis of that mesh, it differs by 7%. For a spin that carries much of the current, the density of states on the mesh for the Fermi surface is 13% above the converged one, so λ is probably about as much too high. The phonons' own mesh wasn't refined.", "The remaining notes are on the crystal's structure and ground state.", "The magnetic order is undecided, since the states that were compared may fill their orbitals differently."], "on_the_method": {"known_error": "It leaves out magnons and disorder of the spins, and in our tests it gave 0.24 to 0.79 times the measured resistivities of seven magnets that are ordered at 300 K, and Fe's current a polarisation of 21%, against 77% measured in a film (arXiv:2412.20531), but no crystal in those tests has f electrons among its bands. Those runs had passed the checks that this one failed."}}, "run_times": {"this_property": ["PBEsol single point, 2 runs (14 atoms, spin-polarised): 33 s (3×3×3 k-mesh) and 51 s (6×6×6 k-mesh) on 4 vCPUs (Intel Xeon).", "PBEsol relaxation (14 atoms, 5×5×5 k-mesh, spin-polarised, 6 steps): 31 s on 16 vCPUs (Intel Xeon).", "PBEsol DFPT electron–phonon coupling with its ground state and Boltzmann resistivity (14 atoms, 4×4×4 k-mesh, 2×2×2 q-mesh, 10×10×10 fine k- and q-mesh, spin-polarised): 2.7 h on 60 vCPUs (Intel Xeon).", "Together these used 165 vCPU-hours."]}}